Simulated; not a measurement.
{"formula": "CaThBr6", "space_group": "Pmma", "property": "orbital make-up of the electronic states", "method": {"name": "r²SCAN+rVV10, with Löwdin's projections of the states", "program": "our DFT code", "known_error": "In our tests on 61 crystals, our DFT code and VASP agreed within 0.05 eV on a centre and 1 point on a share nine times in ten, but another choice of orbitals often changes a share by 10 to 60% of itself, and typically moves a centre by 0.1 eV, or by 0.3 for an early metal's d and 0.7 for a metal's p."}, "notes": ["Our DFT code projects the states on free atoms' orbitals, made orthogonal by Löwdin's method, and our own script averages over energy, so counts and shares are approximate.", "A shell's centre is the mean energy of the middle 80% of its filled states, over all its element's atoms, and its marks are the means around their 10% and 90% points. Its count includes its share of the bonds, so a formally empty shell has one too.", "Energies are from the valence-band top, and states are counted down to −12 eV, or −17 for Th 6d and Br 4p. A shell may have gaps between its marks, so its centre is a mean and needn't be a level. Weight in a distant band can pull a mark far out, and the centre too.", "The shares of the highest filled and the lowest empty state are means over any states that are degenerate with them. Those within 0.3 eV can differ, since a flatter band nearby can outweigh that state.", "In reality the 5f states of Th are much changed by spin–orbit coupling and by correlation, which are left out, so their figures are only a rough guide.", "The rest of the states lies in shells that aren't named, such as most elements' outer s, or in no orbital, as between the atoms. Most metals' empty p shells aren't projected on, so their neighbours' counts and shares take in part of that weight.", "The empty d shell of Ca is projected on for the shares, and not for the counts.", "The d shells of Ca and Th are wide enough to take in part of the neighbours' states, so their weight in the filled states can be too high.", "The f shell of Th is empty in the free atom, so its count is mixed in from other states, and its weight in the filled states depends much on the projection.", "r²SCAN puts the empty f levels of Th too low, so their share of the lowest empty states can be too high.", "These states are calculated without spin–orbit coupling, which would split Br 4p, Th 5f and Th 6d.", "The remaining notes are on the crystal's structure and ground state.", "The gap of a halide in r²SCAN+rVV10 is typically 25 to 35% too narrow, by our tests."], "structure": {"cell": {"a": 9.08, "b": 4.211, "c": 12.13}, "sites": [["Ca", "2e", 0.25, 0, 0.2328], ["Th", "2f", 0.25, 0.5, 0.7564], ["Br", "2e", 0.25, 0, 0.587], ["Br", "2f", 0.25, 0.5, 0.0664], ["Br", "4i", 0.0668, 0, 0.8633], ["Br", "4j", 0.0565, 0.5, 0.3478]], "relaxed_in": "r²SCAN+rVV10", "starting_structure": "a calculated one from the Materials Project"}, "values": {"filled_shells": {"Th 6d": {"electrons_per_atom": 2.1, "centre_eV": null, "lower_mark_eV": null, "upper_mark_eV": -1.7}, "Th 5f": {"electrons_per_atom": 0.6, "centre_eV": -2.04, "lower_mark_eV": -3.2, "upper_mark_eV": -0.8}, "Br 4p": {"electrons_per_atom": 5.4, "centre_eV": -2.02, "lower_mark_eV": -3.7, "upper_mark_eV": -0.6}}, "shares_within_0.3_eV_of_the_valence_band_top_percent": {"Br 4p": 97, "Ca 3d": 1, "Th 5f": 1, "the rest": 1}, "shares_within_0.3_eV_of_the_conduction_band_bottom_percent": {"Th 5f": 77, "Th 6d": 15, "Br 4p": 4, "the rest": 3}, "shares_of_the_highest_filled_state_percent": {"Br 4p": 99, "the rest": 1}, "shares_of_the_lowest_empty_state_percent": {"Th 5f": 42, "Th 6d": 41, "Br 4p": 7, "Ca 3d": 3, "the rest": 7}}, "ground_state": {"method": "r²SCAN+rVV10", "program": "our DFT code", "energy_above_hull_meV_per_atom": 42, "magnetic_order": "none"}, "notes_on_the_results": {"notes": ["Part of Th 6d lies far down, among the s bands, which pull its lower mark down to −14.3 eV, and can pull its centre too, which comes out at −4.26 eV, so neither is given as a value."]}, "run_times": {"this_property": ["Our DFT code, r²SCAN+rVV10 single point with density of states, 2 runs (16 atoms, 54 k-points, 390-point k-mesh for the density of states): 35 to 37 s each on 16 vCPUs (AMD EPYC).", "Of these, the runs added for the analysis of the shells (methods run: r²SCAN+rVV10) used 9.9 vCPU-minutes.", "Of these, the runs added for the analysis of the band edges (methods run: r²SCAN+rVV10) used 9.3 vCPU-minutes.", "A calculation may also rest on runs that weren't added for it."]}}